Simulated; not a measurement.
{"material": "amorphous SiO₂/largely crystalline HfO₂ with an oxide layer of 50% Dy and 50% La, at 3.6×10¹⁴ cations/cm²", "family": "thinner and thicker dipole layers between amorphous silica and largely crystalline hafnia", "design": {"dopant": "La", "codopant": "Dy", "share": 50, "cations": 4}, "added_cations_1e14_per_cm2": {"Dy": 1.81, "La": 1.81}, "method": "Learned potentials made this structure. NEP89 quenched the two films, and PET-MAD relaxed them, and then, with every mass set to 25 u, melted the middle of the stack at 5000 K, held it at 3200 K for 4.5 ps, cooled it to 1400 K in 9 ps and then to 100 K, and relaxed it. r²SCAN in our DFT code at 500 eV (PAW, Γ point, dipole correction) then relaxed it for up to 12 steps, towards 0.12 eV/Å. Atoms tagged 0 stayed where the potentials put them, and those tagged 2 moved as one body. The undoped stacks' and crystalline oxides' values were calculated beforehand in our DFT code, with the same PAW files. A threshold shift is the vacuum step of a blank, which is the same stack with a layer of HfO₂, less this stack's. The learned potential is poor for open 4f shells, so it melted Y in place of Dy, and only the DFT relaxation tells the two apart. There Dy is trivalent, with its 4f electrons held in the core, so their levels are left out of the gap. The blank's layer has as many cations as this one. What HSE06 adds to the blank is taken from a blank with eight. No cell was tested for whether bonds still join the silica to the hafnia.", "check_against_measurements": "At this dose the method failed its check. With La, Al and Y, mean shifts from the blank were 0.165 V off, where predicting no shift gives 0.166, though the three came out in the measured order. From the stack with no layer, which wasn't the check's zero, they were 0.05 V off. The measured values were interpolated or scaled from other doses, and the other elements and quantities are unchecked at this one. Measured with Dy alone, in other stacks: about −0.25 V from a 1 nm cap, of which an unknown share reached the interface (Van Elshocht et al., Journal of Vacuum Science and Technology B 27, 209, 2009). Measured with La alone, in other stacks: −55 mV for each 10¹⁴/cm² (Suarez-Segovia et al., IEEE Electron Device Letters), and −0.35 V from a cap of unknown dose (Sato et al., VLSI Symposium 2008).", "limits": "There is no silicon channel, gate metal or fixed charge, and the layer was put at the interface by hand. The potentials have no explicit long-range electrostatics. PET-MAD's energies favour large dipoles more than r²SCAN's do, so it probably exaggerates differences between layers. The slab's free faces can set its gap. The melt's height is fixed by an assumed volume for each oxide, which the added thickness mostly repeats.", "note": "This is one small glass. Its step scatters from glass to glass by 0.6 to 1.2 V, depending on the layer, so only the mean of many is a prediction. A state's shares are as our DFT code divides it among the atoms, and another division would give other shares.", "caution": "Some of these results are doubtful; see the notes after them.", "zero_of_the_shifts": "The blank only adds HfO₂ to HfO₂, which should shift nothing, yet its vacuum step lies 0.21 ± 0.05 V from that of the stack with no layer, for an unknown cause. So the zero of these shifts is unsure by about that much, and those from the blank were mostly more negative than the measured ones.", "threshold_shift_of_all_cells_V": {"mean": -0.312, "standard_error": 0.072, "cells": 128, "mean_from_the_stack_with_no_layer": -0.099}, "r2SCAN": {"vacuum_step_hafnia_less_silica_eV": 0.022, "slab_gap_eV": 3.841, "highest_filled_state_shares": {"O": 0.94, "Si": 0.0, "Hf": 0.02, "La": 0.02, "Dy": 0.02}, "lowest_empty_state_shares": {"O": 0.73, "Si": 0.24, "Hf": 0.01, "La": 0.01, "Dy": 0.01}, "threshold_shift_V": -1.365, "largest_force_left_eV_per_angstrom": 0.088, "dopants": {"Dy": {"effective_coordination_number": 5.01, "oxygen_bond_angstrom": 2.229, "share_of_its_oxygens_on_Si": 0.18, "share_of_its_oxygens_on_Hf": 0.91}, "La": {"effective_coordination_number": 4.49, "oxygen_bond_angstrom": 2.334, "share_of_its_oxygens_on_Si": 0.18, "share_of_its_oxygens_on_Hf": 0.82}}, "Si_O_Si_bridges": 46, "oxygens_on_one_Si": 4, "O_O_bonds": 0}, "structure_from_the_learned_potentials": {"cell_angstrom": [10.5, 10.5, 28.0], "elements": "O O O O O Si Si O Si Si Si O Si Si O O O Si O Si Si O O Si Si Si O O O O O Si O O O O O O O O Si O O O Si O O O O O O O O Si O O O Si Si O Si Si Si O Si O Si O O O O O Hf O O O Hf O Hf O O O O O O O Hf O O O Hf Hf O O O O Hf O O O O O O Hf Hf O Hf O Hf O O Hf O O Hf Hf O O Hf O Hf O Hf O Hf O Hf O O Hf O Hf O O Hf O O O O O O O Hf Hf La O O O O O O Dy La Dy", "tags": "1010110000001111001011010011000100110011101000010101110010110100101101102112222212121122122122212121111111122221112221122112111222121212212112111111111111", "positions_angstrom": [[9.861, 7.346, 10.665], [6.463, 9.793, 5.248], [8.287, 5.842, 12.226], [7.145, 3.904, 5.628], [5.761, 5.233, 12.375], [9.353, 0.765, 9.008], [5.062, 9.721, 6.086], [4.737, 3.018, 6.172], [2.286, 0.317, 6.165], [1.471, 7.931, 7.434], [6.609, 5.971, 8.521], [3.157, 4.156, 7.902], [2.062, 5.622, 11.796], [9.635, 5.848, 11.289], [1.247, 8.119, 9.021], [1.777, 4.634, 15.303], [5.326, 6.929, 8.146], [5.747, 4.28, 6.363], [1.904, 5.59, 18.15], [3.699, 2.698, 7.361], [0.286, 8.612, 10.201], [4.85, 3.177, 11.095], [3.79, 0.089, 5.529], [4.591, 4.06, 12.423], [8.681, 3.822, 6.196], [6.807, 9.943, 8.515], [9.933, 9.964, 9.829], [3.974, 8.744, 11.266], [4.597, 8.189, 5.976], [6.177, 4.528, 7.914], [0.676, 4.201, 8.54], [4.035, 2.148, 10.122], [8.748, 3.639, 7.816], [8.982, 10.395, 5.308], [0.476, 5.39, 12.074], [6.747, 6.096, 10.109], [1.889, 9.407, 6.877], [8.011, 6.479, 7.8], [9.788, 2.162, 9.742], [7.728, 0.712, 8.992], [2.16, 4.169, 9.186], [4.516, 2.015, 8.58], [4.805, 3.454, 13.899], [9.978, 0.842, 7.525], [9.97, 1.032, 5.909], [5.452, 10.163, 7.625], [8.366, 7.775, 5.485], [2.514, 2.792, 10.031], [2.732, 6.909, 7.182], [1.26, 9.104, 11.417], [0.962, 0.732, 5.301], [2.706, 9.521, 13.532], [4.229, 0.683, 10.723], [2.664, 8.642, 12.216], [9.45, 2.54, 5.549], [2.49, 1.681, 7.039], [6.53, 7.721, 12.338], [7.912, 9.303, 5.826], [5.126, 9.866, 11.064], [6.175, 9.368, 9.895], [9.066, 6.73, 6.54], [6.802, 6.307, 11.691], [4.341, 6.862, 6.837], [4.889, 5.607, 5.932], [7.011, 9.116, 13.131], [9.337, 5.275, 5.858], [9.742, 3.66, 9.077], [5.977, 10.175, 12.396], [0.046, 7.358, 6.87], [2.331, 5.436, 10.189], [9.27, 4.736, 10.173], [7.828, 9.237, 7.46], [9.652, 9.342, 21.212], [9.519, 5.852, 19.088], [2.47, 7.041, 12.395], [0.265, 0.593, 20.933], [6.984, 7.592, 22.303], [5.832, 2.342, 22.743], [4.393, 2.34, 21.223], [3.024, 9.334, 22.685], [9.821, 3.762, 17.171], [0.58, 5.843, 22.748], [9.162, 7.77, 16.793], [5.833, 5.846, 22.743], [9.552, 1.921, 13.925], [7.144, 2.529, 18.299], [6.984, 4.093, 22.309], [3.023, 5.837, 22.696], [2.125, 1.729, 14.242], [0.266, 4.091, 20.936], [9.65, 2.343, 21.215], [2.883, 7.559, 18.523], [2.987, 0.591, 20.738], [5.513, 4.09, 20.927], [3.024, 2.333, 22.702], [6.568, 0.022, 17.487], [9.651, 5.843, 21.211], [4.377, 10.32, 15.915], [0.581, 2.34, 22.752], [1.612, 0.068, 17.239], [4.351, 2.218, 19.014], [1.743, 2.534, 18.867], [7.233, 5.441, 18.062], [3.058, 3.29, 15.104], [8.541, 3.987, 18.658], [9.001, 4.575, 14.896], [2.486, 0.125, 15.338], [5.514, 7.589, 20.917], [4.395, 5.839, 21.222], [2.99, 7.578, 20.737], [8.271, 2.346, 22.681], [10.384, 9.445, 16.961], [3.673, 9.413, 19.042], [4.125, 7.576, 16.929], [1.732, 7.588, 22.322], [1.731, 4.088, 22.328], [8.24, 4.092, 20.724], [9.46, 2.223, 19.226], [5.438, 5.958, 17.316], [8.24, 0.597, 20.723], [6.981, 0.593, 22.306], [6.43, 7.834, 17.983], [2.785, 0.902, 18.639], [8.272, 9.343, 22.673], [2.998, 4.037, 18.591], [4.365, 4.199, 16.897], [5.724, 8.979, 16.423], [2.988, 4.08, 20.744], [0.582, 9.34, 22.75], [4.397, 9.339, 21.215], [7.045, 2.802, 15.552], [1.733, 0.588, 22.324], [6.087, 6.242, 15.503], [0.268, 7.593, 20.928], [9.028, 2.676, 15.612], [5.833, 9.342, 22.736], [8.272, 5.846, 22.675], [1.184, 8.038, 17.658], [8.242, 7.59, 20.721], [4.253, 5.848, 19.108], [3.233, 1.93, 16.591], [5.511, 0.592, 20.921], [8.19, 0.764, 18.561], [8.273, 7.404, 18.532], [10.4, 0.169, 13.1], [6.671, 9.002, 14.697], [9.261, 0.753, 16.846], [9.205, 9.363, 18.936], [3.036, 4.538, 12.514], [8.536, 9.448, 12.831], [0.564, 9.675, 15.095], [6.966, 4.711, 14.433], [0.231, 5.796, 16.466], [5.528, 1.946, 16.962]]}, "structure_after_r2SCAN": {"cell_angstrom": [10.5, 10.5, 28.0], "elements": "O O O O O Si Si O Si Si Si O Si Si O O O Si O Si Si O O Si Si Si O O O O O Si O O O O O O O O Si O O O Si O O O O O O O O Si O O O Si Si O Si Si Si O Si O Si O O O O O Hf O O O Hf O Hf O O O O O O O Hf O O O Hf Hf O O O O Hf O O O O O O Hf Hf O Hf O Hf O O Hf O O Hf Hf O O Hf O Hf O Hf O Hf O Hf O O Hf O Hf O O Hf O O O O O O O Hf Hf La O O O O O O Dy La Dy", "tags": "1010110000001111001011010011000100110011101000010101110010110100101101102112222212121122122122212121111111122221112221122112111222121212212112111111111111", "positions_angstrom": [[9.893, 7.342, 10.686], [6.463, 9.793, 5.248], [8.319, 5.809, 12.234], [7.145, 3.904, 5.628], [5.802, 5.161, 12.365], [9.359, 0.761, 9.017], [5.062, 9.721, 6.086], [4.737, 3.018, 6.172], [2.286, 0.317, 6.165], [1.471, 7.931, 7.434], [6.609, 5.971, 8.521], [3.157, 4.156, 7.902], [2.088, 5.581, 11.78], [9.659, 5.836, 11.291], [1.248, 8.116, 9.014], [1.962, 4.48, 15.257], [5.326, 6.929, 8.146], [5.747, 4.28, 6.363], [2.071, 5.281, 18.182], [3.699, 2.698, 7.361], [0.304, 8.611, 10.207], [4.871, 3.161, 11.045], [3.79, 0.089, 5.529], [4.62, 4.01, 12.398], [8.681, 3.822, 6.196], [6.807, 9.943, 8.515], [9.941, 9.95, 9.814], [3.997, 8.703, 11.22], [4.597, 8.189, 5.976], [6.177, 4.528, 7.914], [0.676, 4.201, 8.54], [4.035, 2.118, 10.12], [8.748, 3.639, 7.816], [8.982, 10.395, 5.308], [0.5, 5.338, 12.05], [6.767, 6.067, 10.106], [1.889, 9.407, 6.877], [8.011, 6.479, 7.8], [9.79, 2.164, 9.735], [7.734, 0.713, 8.978], [2.16, 4.147, 9.185], [4.516, 2.015, 8.58], [4.856, 3.316, 13.822], [9.978, 0.842, 7.525], [9.97, 1.032, 5.909], [5.452, 10.163, 7.625], [8.366, 7.775, 5.485], [2.508, 2.76, 10.016], [2.732, 6.909, 7.182], [1.308, 9.099, 11.395], [0.962, 0.732, 5.301], [2.784, 9.439, 13.523], [4.252, 0.658, 10.724], [2.708, 8.598, 12.195], [9.45, 2.54, 5.549], [2.49, 1.681, 7.039], [6.516, 7.675, 12.296], [7.912, 9.303, 5.826], [5.147, 9.835, 11.076], [6.195, 9.362, 9.892], [9.066, 6.73, 6.54], [6.822, 6.253, 11.699], [4.341, 6.862, 6.837], [4.889, 5.607, 5.932], [7.016, 9.032, 13.141], [9.337, 5.275, 5.858], [9.742, 3.662, 9.077], [5.994, 10.123, 12.414], [0.046, 7.358, 6.87], [2.342, 5.424, 10.165], [9.271, 4.751, 10.155], [7.828, 9.237, 7.46], [9.84, 9.039, 21.223], [9.711, 5.568, 19.082], [2.473, 7.007, 12.368], [0.452, 0.289, 20.944], [7.171, 7.289, 22.314], [6.02, 2.039, 22.753], [4.58, 2.037, 21.234], [3.212, 9.031, 22.696], [10.005, 3.462, 17.174], [0.767, 5.54, 22.759], [9.331, 7.481, 16.811], [6.02, 5.542, 22.753], [9.652, 1.769, 13.978], [7.374, 2.279, 18.154], [7.172, 3.79, 22.319], [3.21, 5.534, 22.707], [2.226, 1.565, 14.287], [0.453, 3.787, 20.947], [9.837, 2.039, 21.226], [3.048, 7.243, 18.538], [3.174, 0.288, 20.748], [5.7, 3.787, 20.937], [3.211, 2.03, 22.712], [6.681, -0.249, 17.534], [9.838, 5.539, 21.222], [4.432, 10.048, 16.043], [0.768, 2.037, 22.763], [1.723, -0.185, 17.312], [4.552, 1.932, 19.004], [1.947, 2.226, 18.95], [7.413, 5.166, 18.102], [3.212, 3.108, 15.141], [8.745, 3.706, 18.677], [9.056, 4.334, 14.972], [2.581, -0.035, 15.403], [5.701, 7.285, 20.928], [4.583, 5.535, 21.233], [3.177, 7.275, 20.748], [8.459, 2.043, 22.691], [10.54, 9.16, 17.008], [3.854, 9.097, 19.04], [4.295, 7.259, 16.947], [1.92, 7.284, 22.332], [1.918, 3.784, 22.339], [8.428, 3.789, 20.734], [9.616, 1.924, 19.232], [5.628, 5.663, 17.321], [8.427, 0.293, 20.734], [7.168, 0.29, 22.317], [6.605, 7.54, 17.968], [2.977, 0.6, 18.666], [8.459, 9.04, 22.684], [3.175, 3.734, 18.624], [4.514, 3.915, 16.876], [5.817, 8.724, 16.485], [3.175, 3.777, 20.755], [0.769, 9.037, 22.76], [4.584, 9.036, 21.225], [7.075, 2.521, 15.451], [1.92, 0.285, 22.335], [6.245, 5.944, 15.499], [0.456, 7.29, 20.938], [9.059, 2.428, 15.676], [6.02, 9.039, 22.746], [8.46, 5.543, 22.686], [1.383, 7.746, 17.615], [8.43, 7.287, 20.731], [4.442, 5.534, 19.108], [3.328, 1.696, 16.608], [5.698, 0.289, 20.932], [8.341, 0.482, 18.567], [8.435, 7.106, 18.55], [10.472, -0.007, 13.204], [6.67, 8.852, 14.697], [9.37, 0.459, 16.842], [9.382, 9.081, 18.936], [3.081, 4.509, 12.461], [8.544, 9.348, 12.838], [0.696, 9.466, 15.137], [7.065, 4.439, 14.364], [0.378, 5.53, 16.506], [5.654, 1.665, 16.955]]}, "notes_on_the_results": {"known_limit": "Where our DFT code holds a lanthanide's 4f shell in the core, it uses pslibrary's PAW files with an added f projector. That projector was set by agreement with VASP, so a repeat in VASP isn't wholly independent. "}, "run_times": ["melt and quench of 2 cells with the learned potential PET-MAD, 64 runs (154 atoms): 1,974 to 5,751 s each on 4 vCPUs (AMD EPYC, Intel Xeon).", "r²SCAN relaxation in our DFT code, 128 runs (154 atoms): 101 to 719 s each on 16 vCPUs (AMD EPYC, Intel Xeon).", "HSE06 single point in our DFT code, 4 runs (154 atoms): 476 to 935 s each on 16 vCPUs (AMD EPYC, Intel Xeon)."]}